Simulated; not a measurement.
{"formula": "Ba5P2OS", "space_group": "Cmc2_1", "property": "refractive index and optical absorption", "method": {"name": "r²SCAN+rVV10 by independent particles, moved to HSE06's gap, without excitons, local fields, phonons or spin–orbit coupling", "program": "dft", "known_error": "In our tests on 54 crystals with direct gaps over 1.2 eV, it missed the refractive index measured below the gap by 3% on average, while Abbe numbers were about a quarter too high, and absorption near the edge was often only half the measured."}, "notes": ["The onsets share the error of HSE06's gap. In our tests on 150 semiconductors to which it gave 1 to 4 eV, HSE06 missed the measured gap by 0.3 eV on average, and was up to about 1 eV too narrow in ionic ones.", "Coordinates of k are in the reciprocal axes of the conventional cell."], "caution": "Some of these results are doubtful; see the notes after them.", "values": {"refractive_index_at_long_wavelengths": 2.57, "electronic_permittivity": 6.61, "refractive_index_at_589_nm": 2.91, "refractive_index_at_589_nm_by_polarisation": {"along a": 2.77, "along b": 3.02, "along c": 2.95}, "birefringence_at_long_wavelengths": 0.03, "birefringence_at_589_nm": 0.248, "abbe_number": null, "onset_of_direct_absorption_at_1_per_μm_eV": 1.3, "onset_above_band_gap_eV": 0.05, "onset_of_direct_absorption_at_10_per_μm_eV": 2.41, "direct_absorption_at_589_nm_per_μm": 3.7, "efficiency_of_an_ideal_solar_cell_0.5_μm_thick_by_direct_absorption_percent": 30.1}, "structure": {"cell": {"a": 4.618, "b": 18.741, "c": 12.985}, "sites": [["Ba", "4a", 0, 0.0063, 0], ["Ba", "4a", 0, 0.1347, 0.2245], ["Ba", "4a", 0, 0.1723, 0.5819], ["Ba", "4a", 0, 0.2116, 0.9023], ["Ba", "4a", 0, 0.4626, 0.2554], ["P", "4a", 0, 0.3711, 0.5361], ["P", "4a", 0, 0.3881, 0.9124], ["O", "4a", 0, 0.041, 0.6771], ["S", "4a", 0, 0.2964, 0.2358]], "relaxed_in": "r²SCAN+rVV10", "starting_structure": "a calculated one from the Alexandria database"}, "ground_state": {"method": "r²SCAN+rVV10", "program": "dft", "energy_above_hull_meV_per_atom": 49, "magnetic_order": "none"}, "notes_on_the_results": {"notes": ["Every transition is moved up by 0.40 eV, which makes the least direct gap 1.25 eV, as in HSE06. That is also its band gap.", "The transition across r²SCAN+rVV10's least direct gap, at the zone-boundary point k = (0, 1, 0), is weak: its Kane energy 2|p|²/m is 0.91 eV, as a mean over polarisations (2.7 along a, 0.00 along b and 0.00 along c). The first transition at that point whose mean Kane energy is 1 eV or more lies 1.80 eV higher.", "Some polarisation reaches 1 per μm at 1.25 eV, and at 2.03 eV all of them do, a spread of 0.77 eV. By axis, it is first reached at 1.25 eV along a, 2.03 eV along b and 1.49 eV along c.", "Up to 8 eV, the mean ε₂, smoothed, has peaks of 6.1 at 2.9 eV and 6.9 at 4.9 eV.", "Light of 589 nm lies above the direct gap, so the index there is the real part of a complex one, which we haven't tested and which can change fast with the wavelength. The mean index rises by 0.3946 from 656 to 486 nm, for an Abbe number of 4.9, which doesn't count, since the crystal absorbs at or near those wavelengths.", "Sunlight (AM1.5G) offers 37.7 mA/cm² above the band gap of 1.25 eV, of which a film 500 nm thick on a mirror, with no reflection at its front, absorbs 34.4. With only the radiative loss of a perfect absorber with that gap, a film's efficiency would be 30.1%.", "The remaining notes are on the crystal's structure and ground state.", "At its size, the gap in r²SCAN+rVV10 is typically 20 to 40% too narrow, by our tests, and can be under half the real one."]}, "run_times": {"this_property": ["HSE06 single point with band energies (18 atoms, 24 k-points, bands at 2 k-points): 49 s on 32 vCPUs (AMD EPYC).", "r²SCAN+rVV10 single point with independent-particle optics, 2 runs (18 atoms, 81 k-points): 40 s (1 k-point for the optics, 79 empty bands) and 7.2 min (148 empty bands) on 16 vCPUs (AMD EPYC).", "Together these used 2.5 vCPU-hours."]}}